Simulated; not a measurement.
{"formula": "NiWO4", "space_group": "P2/c", "property": "the electronic and static permittivities, Born charges and optical vibrations at Γ", "method": {"name": "the dielectric response, starting from the crystal as relaxed in RPBE", "program": "our DFT code", "run_in": "RPBE", "as_run": ["Our DFT code calculated the response to a field and the vibrations at Γ by perturbation theory in RPBE, for the relaxed crystal, in its magnetic order."], "by_quantity": ["birefringence: RPBE, of the electrons alone, at long wavelengths; in size", "refractive index: RPBE, of the electrons alone, at long wavelengths"], "in_general": "Perturbation theory gives the electronic permittivity and, except in most magnets, the Born charges. Where it can't take the ground state's functional, another stands in. Harmonic vibrations give the ions' part. Against measurements, r²SCAN's electronic permittivity was typically 5% off (HSE06's 2%), at worst 31% high or 66% low, and the top frequency 3%. Across 120 crystals, r²SCAN's static permittivity was typically 4% off below 20, and 21% above. Our DFT code gives the electrons' response and force constants. A repeat uses VASP. Our own scripts take slopes where runs give only forces or Berry phases, impose symmetry and sum rules, find the modes, and apply Gonze and Lee's formulas.", "caveats": ["In our tests r²SCAN's ε∞ was 7% above measurement in GaAs, but 29% in Cu₂O, whose band edge has d states."]}, "notes": ["Our DFT code calculated the response to a field and the vibrations at Γ by perturbation theory in RPBE, for the relaxed crystal, in its magnetic order."], "caution": "Some of these results are doubtful; see the notes after them.", "structure": {"cell": {"a": 4.679, "b": 5.784, "c": 4.989, "beta": 90.2}, "sites": [["Ni", "2e", 0, 0.1556, 0.25], ["W", "2f", 0.5, 0.6782, 0.25], ["O", "4g", 0.2422, 0.1253, 0.5969], ["O", "4g", 0.2825, 0.3904, 0.067]], "relaxed_in": "RPBE", "starting_structure": "a measured one from the Crystallography Open Database"}, "values": {"electronic_permittivity": 7.61, "static_permittivity": 21.2, "refractive_index": 2.759, "birefringence": 0.167, "lowest_optical_vibration_at_Γ_in_cm⁻¹": 83, "highest_vibration_at_Γ_without_the_longitudinal_shift_in_cm⁻¹": 807, "highest_vibration_at_Γ_with_the_longitudinal_shift_in_cm⁻¹": 812}, "notes_on_the_results": {"notes": ["Electronic permittivity ε∞, with the ions held: 7.21 along b, and from 7.50 to 8.13 in the plane of a and c, with a mean of 7.61. Well below the gap and above the vibrations, the mean gives a refractive index of 2.759, and the birefringence is 0.167. In RPBE, whose gaps are usually too narrow, the least direct gap is only 1.32 eV, so the index and the figures that follow from it may be too large. In our tests r²SCAN's ε∞ was 7% above measurement in GaAs, but 29% in Cu₂O, whose band edge has d states.", "Born charges in e, as means over directions: Ni +2.62 (principal values +2.26, +2.48 and +3.12), W +6.83 (principal values +5.90, +6.52 and +8.06), O1 −2.24 (principal values −4.49, −1.42 and −0.82), O2 −2.48 (principal values −3.99, −2.50 and −0.95).", "Static permittivity, with the ions free and the cell held: 18.4 along b, and from 19.6 to 25.5 in the plane of a and c, with a mean of 21.2. Of the 13.6 that the ions add to the mean, 2.45 comes from the vibration at 242 cm⁻¹ (kinetic energy 83% O and 11% W), 2.04 from that at 258 cm⁻¹ (70% O and 29% Ni) and 1.95 from that at 183 cm⁻¹ (67% Ni, 22% O and 11% W). The lowest vibration that adds 0.1 or more is at 164 cm⁻¹ (52% Ni, 25% W and 23% O), and adds 0.47. The polar vibrations' mean frequency, weighted by what each adds and taken over inverse squares, is 251 cm⁻¹.", "Optical vibrations at Γ, without the longitudinal shift, run from 83 to 807 cm⁻¹, and number 33. The lowest one's kinetic energy is 86% W, and the highest one's 97% O. With the field that a long polar wave brings, the highest frequency in any direction is 812 cm⁻¹."], "on_the_method": {"caveats": ["In RPBE, whose gaps are usually too narrow, the least direct gap is only 1.32 eV, so the index and the figures that follow from it may be too large."]}}, "run_times": {"this_calculation": ["Our DFT code, RPBE DFPT Γ-point phonons, permittivity and Born charges with their ground state (24 atoms, 90 k-points, 360-point k-mesh for the field's response in a reduced basis, spin-polarised): 44 min on 16 vCPUs (AMD EPYC)."]}}